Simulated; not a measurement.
{"formula": "C12H12N2O2", "space_group": "P2_1/c", "property": "effective masses", "method": {"name": "r²SCAN+rVV10 without spin–orbit coupling or phonons, as the bare bands' conductivity masses, averaged over each edge's carriers at 300 K", "program": "The DFT code and BoltzTraP2 26.3.1"}, "notes": ["A carrier's mass is the harmonic mean over directions.", "The distance to the next band is the least at one k-point, among the states within 0.1 eV of the edge.", "A density-of-states mass gives the effective density of states at 300 K, and can lie under the conductivity mass where a band isn't parabolic.", "Values are capped at 50 mₑ. A heavier mass is only rough, and the interpolation's noise can make it far too light.", "Coordinates of k are in the reciprocal axes of the conventional cell.", "The remaining notes are on the crystal's structure and ground state.", "In a crystal of molecules, the gap in r²SCAN+rVV10 was typically 35 to 45% narrower than by G₀W₀ in our tests."], "caution": "Some of these results are doubtful; see the notes after them.", "structure": {"cell": {"a": 5.344, "b": 7.572, "c": 11.681, "beta": 89.74}, "sites": [["C", "4e", 0.0268, 0.0264, 0.2275], ["C", "4e", 0.0928, 0.002, 0.341], ["C", "4e", 0.1381, 0.0062, 0.0161], ["C", "4e", 0.1852, 0.5339, 0.641], ["C", "4e", 0.3165, 0.5831, 0.8654], ["C", "4e", 0.4624, 0.6419, 0.7747], ["H", "4e", -0.0272, 0.0505, 0.4089], ["H", "4e", 0.1452, 0.5938, 0.2938], ["H", "4e", 0.2441, 0.5914, 0.4663], ["H", "4e", 0.3685, 0.1673, 0.9368], ["H", "4e", 0.3779, 0.606, 0.9524], ["H", "4e", 0.3632, 0.2109, 0.7097], ["O", "4e", 0.2274, 0.1792, 0.9923], ["N", "4e", 0.3995, 0.6181, 0.6649]], "relaxed_in": "r²SCAN+rVV10", "starting_structure": "a measured one from the Crystallography Open Database"}, "values": {"electron_mass_mₑ": 1.7, "electron_masses_by_direction_mₑ": {"at 32° from the normal to the bc plane": 1.2, "along b": 2.0, "at 7° from [101]": 2.0}, "electron_density_of_states_mass_mₑ": 1.6, "effective_density_of_conduction_states_at_300_K_per_cm3": 5.2e+19, "conduction_bottom_at": "Γ", "distance_to_the_next_conduction_band_eV": 0.14, "hole_mass_mₑ": 21, "hole_masses_by_direction_mₑ": {"at 4° from a": 10, "along b": 36, "at 4° from the normal to the ab plane": "over 50"}, "hole_density_of_states_mass_mₑ": 17, "effective_density_of_valence_states_at_300_K_per_cm3": 1.7e+21, "valence_top_at": "zone-boundary point k = (0.5, 0.5, 0.5)", "distance_to_the_next_valence_band_eV": 0.0}, "ground_state": {"method": "r²SCAN+rVV10", "program": "dft", "energy_above_hull_meV_per_atom": 209, "magnetic_order": "none"}, "notes_on_the_results": {"notes": ["Holes, whose edge lies at the zone-boundary point k = (0.5, 0.5, 0.5): 10.2 mₑ at 4° from a, 36.3 along b and 53 at 4° from the normal to the ab plane, with a harmonic mean of 20.7. Their density-of-states mass, with all bands and valleys, is 16.5 mₑ. Two bands meet at the edge, to within 5 meV.", "The remaining notes are on the crystal's structure and ground state.", "Its volume ends 7% smaller and its cell's b ends 7% shorter than in the measured structure from which it began. The calculation leaves out thermal and zero-point expansion."], "on_the_method": {"known_error": "We have no test on crystals of molecules or on bands as narrow as its holes', whose masses depend strongly on the functional, and whose real carriers often hop as small polarons."}}, "run_times": {"this_property": ["r²SCAN+rVV10 single point with band energies, 7 runs (56 atoms, 24 k-points): from 7 s (bands at 26 k-points) to 27 s (bands at 320 k-points) on 16 vCPUs (AMD EPYC), summing to 1.8 min.", "BoltzTraP2, band interpolation and Boltzmann transport (56 atoms, 10 bands, 375 irreducible k-points): 26 s on 4 vCPUs (Intel Xeon).", "Together these used 31 vCPU-minutes."]}}